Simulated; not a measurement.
{"material": "amorphous SiO₂/largely crystalline HfO₂ with an oxide layer of 50% Ga and 50% Sc, at 3.6×10¹⁴ cations/cm²", "family": "thinner and thicker dipole layers between amorphous silica and largely crystalline hafnia", "design": {"dopant": "Sc", "codopant": "Ga", "share": 50, "cations": 4}, "added_cations_1e14_per_cm2": {"Ga": 1.81, "Sc": 1.81}, "method": "Learned potentials made this structure. NEP89 quenched the two films, and PET-MAD relaxed them, and then, with every mass set to 25 u, melted the middle of the stack at 5000 K, held it at 3200 K for 4.5 ps, cooled it to 1400 K in 9 ps and then to 100 K, and relaxed it. r²SCAN at 500 eV (PAW, Γ point, dipole correction) then relaxed it for up to 12 steps, towards 0.12 eV/Å. Atoms tagged 0 stayed where the potentials put them, and those tagged 2 moved as one body. The undoped stacks' and crystalline oxides' values were calculated beforehand in the DFT code, with the same PAW files. A threshold shift is the vacuum step of a blank, which is the same stack with a layer of HfO₂, less this stack's. The blank's layer has as many cations as this one. What HSE06 adds to the blank is taken from a blank with eight. No cell was tested for whether bonds still join the silica to the hafnia.", "check_against_measurements": "At this dose the method failed its check. With La, Al and Y, mean shifts from the blank were 0.165 V off, where predicting no shift gives 0.166, though the three came out in the measured order. From the stack with no layer, which wasn't the check's zero, they were 0.05 V off. The measured values were interpolated or scaled from other doses, and the other elements and quantities are unchecked at this one. No measured shift was compared for Ga. Measured with Sc alone, in other stacks: −0.05 V for a whole film of its oxide, with fixed charge taken out (Adachi et al., ECS Transactions 11(4), 157, 2007).", "limits": "There is no silicon channel, gate metal or fixed charge, and the layer was put at the interface by hand. The potentials have no explicit long-range electrostatics. PET-MAD's energies favour large dipoles more than r²SCAN's do, so it probably exaggerates differences between layers. The slab's free faces can set its gap. The melt's height is fixed by an assumed volume for each oxide, which the added thickness mostly repeats.", "note": "This is one small glass. Its step scatters from glass to glass by 0.6 to 1.2 V, depending on the layer, so only the mean of many is a prediction. A state's shares are as the DFT code divides it among the atoms, and another division would give other shares.", "zero_of_the_shifts": "The blank only adds HfO₂ to HfO₂, which should shift nothing, yet its vacuum step lies 0.21 ± 0.05 V from that of the stack with no layer, for an unknown cause. So the zero of these shifts is unsure by about that much, and those from the blank were mostly more negative than the measured ones. This layer's mean shift is negative from the blank and positive from the stack with no layer, so the calculation doesn't show which way it moves a threshold.", "threshold_shift_of_all_cells_V": {"mean": -0.055, "standard_error": 0.077, "cells": 127, "mean_from_the_stack_with_no_layer": 0.153}, "r2SCAN": {"vacuum_step_hafnia_less_silica_eV": -1.961, "slab_gap_eV": 4.11, "highest_filled_state_shares": {"O": 0.96, "Si": 0.03, "Hf": 0.01, "Sc": 0.01, "Ga": 0.0}, "lowest_empty_state_shares": {"O": 0.4, "Si": 0.0, "Hf": 0.6, "Sc": 0.0, "Ga": 0.0}, "threshold_shift_V": 0.974, "largest_force_left_eV_per_angstrom": 0.078, "dopants": {"Ga": {"effective_coordination_number": 4.27, "oxygen_bond_angstrom": 1.86, "share_of_its_oxygens_on_Si": 0.44, "share_of_its_oxygens_on_Hf": 0.78}, "Sc": {"effective_coordination_number": 4.32, "oxygen_bond_angstrom": 2.027, "share_of_its_oxygens_on_Si": 0.5, "share_of_its_oxygens_on_Hf": 0.5}}, "Si_O_Si_bridges": 41, "oxygens_on_one_Si": 14, "O_O_bonds": 0}, "structure_from_the_learned_potentials": {"cell_angstrom": [10.5, 10.5, 28.0], "elements": "O O O O O O Si O O O O Si O Si O O O O O O Si Si O O O Si O O Si Si O O Si O O O Si Si O O O Si O Si O Si O O O O O Si Si Si O O Si Si O Si O Si O Si O O O Si O O O Si O O O Hf O O O Hf Hf Hf O O O Hf Hf O O O O O O O O O O O Hf O O Hf O Hf O Hf O O Hf Hf O O Hf O O Hf Hf Hf O O O O O Hf Hf Hf O O O O O O Hf O O O Hf Hf O O Hf Hf O O O O O O Sc Ga O Ga O Sc", "tags": "1000110101101101010001000110101111010011010010111001100011011011001000101211222212112122121222211111122121122121211221122221211112122112111222121111111111", "positions_angstrom": [[3.323, 7.451, 16.51], [0.661, 9.747, 8.411], [6.392, 0.08, 6.147], [7.056, 6.276, 8.036], [8.937, 1.17, 12.142], [6.572, 4.736, 10.096], [3.548, 4.322, 8.658], [0.588, 2.916, 15.132], [1.014, 5.761, 5.789], [1.757, 9.158, 10.977], [8.808, 8.115, 13.191], [2.032, 4.522, 6.087], [3.631, 5.406, 9.81], [7.187, 9.563, 10.086], [0.21, 8.219, 6.293], [8.769, 2.13, 9.713], [8.786, 9.761, 7.136], [3.25, 7.18, 11.548], [6.623, 9.384, 8.561], [3.448, 2.837, 9.306], [7.683, 5.137, 8.967], [9.55, 2.779, 15.534], [4.848, 4.446, 7.689], [6.923, 8.059, 6.211], [3.56, 4.6, 5.436], [10.269, 6.388, 9.801], [7.594, 3.403, 12.024], [0.083, 6.417, 8.2], [1.533, 10.214, 9.747], [8.781, 2.547, 8.161], [7.248, 8.141, 10.892], [2.534, 4.705, 12.174], [2.796, 8.611, 12.151], [3.857, 9.756, 12.39], [0.452, 0.403, 6.033], [5.74, 4.139, 16.376], [10.4, 6.648, 6.59], [6.131, 1.59, 6.714], [1.13, 5.842, 10.415], [2.378, 8.15, 13.724], [1.228, 3.154, 5.638], [2.517, 7.23, 15.057], [7.602, 1.926, 7.273], [0.953, 1.858, 6.6], [9.803, 7.557, 10.853], [5.069, 4.354, 6.082], [8.936, 5.512, 9.926], [6.321, 0.047, 10.986], [9.13, 4.038, 16.479], [2.431, 1.623, 7.209], [10.278, 2.245, 7.654], [7.892, 2.134, 12.92], [9.409, 0.926, 10.592], [3.51, 1.493, 8.401], [5.62, 2.829, 5.762], [5.017, 1.381, 7.867], [8.433, 7.425, 11.758], [6.797, 4.78, 11.733], [8.871, 6.285, 6.103], [2.616, 5.79, 11.007], [0.53, 0.848, 10.409], [7.275, 6.494, 6.445], [7.767, 6.004, 12.181], [7.838, 8.189, 14.525], [2.263, 4.556, 7.699], [8.531, 4.134, 8.029], [8.742, 10.072, 10.031], [10.399, 9.663, 6.966], [6.222, 5.468, 5.69], [3.064, 0.186, 9.21], [6.47, 8.876, 14.05], [7.186, 9.444, 7.026], [8.642, 9.276, 15.57], [4.111, 10.292, 22.552], [2.149, 4.899, 17.154], [9.241, 7.949, 18.54], [9.348, 2.645, 20.551], [7.607, 7.852, 22.507], [7.613, 10.294, 22.555], [5.858, 3.893, 22.135], [5.856, 2.884, 18.372], [7.61, 1.234, 21.03], [6.483, 1.485, 13.5], [7.694, 1.387, 18.851], [4.109, 2.599, 22.502], [2.247, 1.789, 15.01], [4.114, 6.479, 21.029], [9.36, 0.115, 20.741], [0.745, 7.04, 18.818], [4.108, 5.042, 22.56], [1.066, 0.212, 14.75], [2.354, 2.639, 20.549], [0.614, 5.039, 22.564], [9.355, 7.893, 20.549], [5.862, 0.116, 20.737], [4.127, 3.973, 18.437], [7.544, 3.997, 18.46], [9.978, 9.575, 17.697], [2.118, 3.126, 18.495], [7.545, 6.7, 18.85], [2.569, 1.934, 16.946], [5.863, 9.144, 22.127], [5.856, 2.642, 20.546], [4.159, 5.462, 16.973], [7.608, 5.044, 22.564], [9.303, 2.77, 18.432], [3.693, 3.1, 14.309], [0.604, 2.597, 22.505], [9.357, 3.894, 22.139], [5.834, 8.096, 18.415], [5.862, 5.363, 20.745], [5.825, 6.63, 17.038], [7.61, 6.482, 21.034], [4.284, 1.418, 18.866], [7.706, 6.747, 15.26], [2.364, 9.141, 22.127], [0.614, 6.476, 21.032], [7.66, 0.072, 17.165], [0.991, 7.416, 15.684], [2.37, 7.888, 20.542], [7.603, 2.6, 22.507], [4.117, 7.85, 22.5], [9.362, 5.366, 20.752], [2.554, 8.078, 18.383], [4.11, 1.23, 21.027], [0.346, 9.356, 15.915], [7.602, 9.189, 18.619], [5.821, 9.602, 16.973], [0.583, 1.718, 18.927], [0.619, 7.847, 22.499], [6.143, 1.569, 16.811], [2.362, 5.361, 20.742], [9.361, 9.145, 22.132], [4.108, 0.756, 15.26], [9.199, 1.564, 16.634], [0.612, 10.288, 22.558], [7.573, 5.551, 16.891], [4.025, 0.205, 17.269], [2.145, 9.665, 17.146], [2.358, 0.113, 20.738], [0.609, 1.229, 21.032], [2.36, 3.892, 22.135], [4.03, 6.658, 18.837], [5.863, 7.891, 20.542], [3.354, 5.825, 14.798], [5.48, 4.779, 12.649], [8.547, 2.635, 14.31], [9.417, 6.48, 17.171], [5.422, 2.327, 15.042], [0.493, 5.617, 17.456], [0.303, 4.179, 18.629], [3.834, 4.685, 13.374], [4.12, 9.238, 18.782], [5.69, 10.152, 12.797]]}, "structure_after_r2SCAN": {"cell_angstrom": [10.5, 10.5, 28.0], "elements": "O O O O O O Si O O O O Si O Si O O O O O O Si Si O O O Si O O Si Si O O Si O O O Si Si O O O Si O Si O Si O O O O O Si Si Si O O Si Si O Si O Si O Si O O O Si O O O Si O O O Hf O O O Hf Hf Hf O O O Hf Hf O O O O O O O O O O O Hf O O Hf O Hf O Hf O O Hf Hf O O Hf O O Hf Hf Hf O O O O O Hf Hf Hf O O O O O O Hf O O O Hf Hf O O Hf Hf O O O O O O Sc Ga O Ga O Sc", "tags": "1000110101101101010001000110101111010011010010111001100011011011001000101211222212112122121222211111122121122121211221122221211112122112111222121111111111", "positions_angstrom": [[3.667, 7.719, 16.299], [0.661, 9.747, 8.411], [6.392, 0.08, 6.147], [7.056, 6.276, 8.036], [9.086, 1.198, 12.112], [6.583, 4.797, 10.13], [3.548, 4.322, 8.658], [0.856, 3.172, 14.901], [1.014, 5.761, 5.789], [1.75, 9.175, 10.943], [8.958, 8.364, 12.997], [2.032, 4.522, 6.087], [3.618, 5.474, 9.752], [7.179, 9.639, 10.072], [0.21, 8.219, 6.293], [8.777, 2.137, 9.706], [8.786, 9.761, 7.136], [3.27, 7.228, 11.564], [6.623, 9.384, 8.561], [3.448, 2.837, 9.306], [7.683, 5.137, 8.967], [9.825, 3.044, 15.325], [4.848, 4.446, 7.689], [6.923, 8.059, 6.211], [3.56, 4.6, 5.436], [10.266, 6.388, 9.778], [7.962, 3.565, 11.897], [0.083, 6.417, 8.2], [1.541, 10.228, 9.712], [8.781, 2.547, 8.161], [7.216, 8.213, 10.858], [2.676, 4.74, 12.111], [2.84, 8.707, 12.076], [3.925, 9.826, 12.274], [0.452, 0.403, 6.033], [6.033, 4.41, 16.169], [10.4, 6.648, 6.59], [6.131, 1.59, 6.714], [1.114, 5.891, 10.473], [2.382, 8.36, 13.683], [1.228, 3.154, 5.638], [2.785, 7.4, 14.938], [7.602, 1.926, 7.273], [0.953, 1.858, 6.6], [9.779, 7.642, 10.682], [5.069, 4.354, 6.082], [8.957, 5.479, 9.931], [6.356, 0.165, 10.964], [9.383, 4.332, 16.205], [2.431, 1.623, 7.209], [10.278, 2.245, 7.654], [8.11, 2.274, 12.802], [9.461, 0.936, 10.548], [3.51, 1.493, 8.401], [5.62, 2.829, 5.762], [5.017, 1.381, 7.867], [8.47, 7.572, 11.661], [7.006, 4.854, 11.724], [8.871, 6.285, 6.103], [2.63, 5.855, 10.968], [0.577, 0.89, 10.357], [7.275, 6.494, 6.445], [7.854, 6.158, 12.173], [8.047, 8.501, 14.358], [2.263, 4.556, 7.699], [8.531, 4.134, 8.029], [8.754, 10.098, 10.013], [10.399, 9.663, 6.966], [6.222, 5.468, 5.69], [3.064, 0.186, 9.21], [6.648, 9.157, 13.938], [7.186, 9.444, 7.026], [8.906, 9.58, 15.348], [4.442, 10.651, 22.311], [2.51, 5.174, 16.914], [9.571, 8.266, 18.301], [9.678, 3.004, 20.31], [7.938, 8.211, 22.266], [7.944, 10.653, 22.314], [6.189, 4.252, 21.894], [6.181, 3.175, 18.132], [7.94, 1.593, 20.789], [6.661, 1.722, 13.323], [7.98, 1.724, 18.612], [4.439, 2.958, 22.261], [2.49, 1.998, 14.819], [4.444, 6.838, 20.788], [9.691, 0.474, 20.5], [1.076, 7.348, 18.594], [4.438, 5.401, 22.319], [1.258, 0.462, 14.504], [2.684, 2.998, 20.308], [0.944, 5.398, 22.324], [9.686, 8.252, 20.308], [6.193, 0.475, 20.496], [4.455, 4.28, 18.256], [7.859, 4.322, 18.249], [10.379, 9.818, 17.4], [2.434, 3.451, 18.24], [7.863, 7.049, 18.643], [2.888, 2.188, 16.735], [6.193, 9.503, 21.886], [6.187, 3.001, 20.306], [4.505, 5.736, 16.789], [7.939, 5.402, 22.323], [9.622, 3.125, 18.204], [3.875, 3.36, 14.233], [0.934, 2.956, 22.264], [9.688, 4.252, 21.898], [6.16, 8.42, 18.181], [6.192, 5.722, 20.504], [6.147, 6.913, 16.86], [7.941, 6.841, 20.794], [4.642, 1.72, 18.619], [7.981, 7.059, 15.081], [2.695, 9.5, 21.886], [0.945, 6.835, 20.791], [7.96, 0.403, 16.915], [1.287, 7.444, 15.666], [2.7, 8.247, 20.302], [7.933, 2.959, 22.266], [4.448, 8.208, 22.259], [9.692, 5.726, 20.511], [2.87, 8.398, 18.141], [4.441, 1.589, 20.786], [0.676, 9.535, 15.622], [7.949, 9.522, 18.348], [6.145, 9.891, 16.728], [0.906, 2.066, 18.699], [0.949, 8.206, 22.258], [6.41, 1.855, 16.546], [2.692, 5.72, 20.501], [9.692, 9.504, 21.891], [4.392, 0.985, 14.959], [9.53, 1.866, 16.47], [0.942, 10.647, 22.317], [7.899, 5.855, 16.686], [4.372, 0.504, 17.002], [2.476, 9.907, 16.798], [2.689, 0.472, 20.498], [0.94, 1.588, 20.791], [2.69, 4.251, 21.894], [4.345, 6.996, 18.618], [6.194, 8.25, 20.302], [3.688, 6.093, 14.584], [5.783, 4.664, 12.773], [8.745, 2.783, 14.193], [9.702, 6.762, 16.99], [5.687, 2.704, 14.804], [0.867, 6.001, 17.126], [0.619, 4.523, 18.298], [4.044, 4.876, 13.223], [4.425, 9.565, 18.514], [5.695, 10.414, 12.799]]}, "run_times": ["melt and quench of 2 cells with the learned potential PET-MAD, 64 runs (154 atoms): 1,962 to 5,348 s each on 4 vCPUs (AMD EPYC, Intel Xeon).", "r²SCAN relaxation, 128 runs (154 atoms): 89 to 797 s each on 16 vCPUs (AMD EPYC, Intel Xeon).", "HSE06 single point, 4 runs (154 atoms): 390 to 873 s each on 16 vCPUs (AMD EPYC, Intel Xeon)."]}